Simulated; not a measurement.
{"formula": "K2PdH4", "space_group": "I4/mmm", "property": "refractive index and optical absorption", "method": {"name": "r²SCAN by independent particles, moved to HSE06's gap, without excitons, local fields, phonons or spin–orbit coupling", "program": "dft", "known_error": "In our tests on 54 crystals with direct gaps over 1.2 eV, it missed the refractive index measured below the gap by 3% on average, while Abbe numbers were about a quarter too high, and absorption near the edge was often only half the measured."}, "notes": ["The onsets share the error of HSE06's gap. In our tests on nine compounds of Pd, Pt or Ir without moments, none an oxide, fluoride or chloride, HSE06 missed the measured gap by 0.3 eV on average, either way.", "Coordinates of k are in the reciprocal axes of the conventional cell.", "The remaining notes are on the crystal's structure and ground state.", "The gap in r²SCAN is typically 20 to 30% too narrow, by our tests."], "structure": {"cell": {"a": 5.833, "c": 7.614}, "sites": [["K", "4d", 0, 0.5, 0.25], ["Pd", "2a", 0, 0, 0], ["H", "8h", 0.1996, 0.1996, 0]], "relaxed_in": "r²SCAN", "starting_structure": "a calculated one from the Materials Project"}, "values": {"refractive_index_at_long_wavelengths": 1.72, "electronic_permittivity": 2.95, "refractive_index_at_589_nm": 1.77, "refractive_index_at_589_nm_by_polarisation": {"across c": 1.79, "along c": 1.75}, "birefringence_at_long_wavelengths": 0.053, "birefringence_at_589_nm": 0.043, "abbe_number": 17, "onset_of_direct_absorption_at_1_per_μm_eV": 3.91, "onset_above_band_gap_eV": 0.0, "onset_of_direct_absorption_at_10_per_μm_eV": 4.42, "direct_absorption_at_589_nm_per_μm": 0, "efficiency_of_an_ideal_solar_cell_0.5_μm_thick_by_direct_absorption_percent": 0.1}, "ground_state": {"method": "r²SCAN", "program": "dft", "energy_above_hull_meV_per_atom": 0, "magnetic_order": "none"}, "notes_on_the_results": {"notes": ["Every transition is moved up by 0.86 eV, which makes the least direct gap 3.91 eV, as in HSE06. That is also its band gap.", "The transition across r²SCAN's least direct gap, at the zone-boundary point k = (0, 0, 1), is allowed: its Kane energy 2|p|²/m is 1.36 eV, as a mean over polarisations (0.00 across c and 4.1 along c).", "Some polarisation reaches 1 per μm at 3.91 eV, and at 4.52 eV all of them do, a spread of 0.62 eV. By axis, it is first reached at 4.52 eV across c and 3.91 eV along c.", "Up to 11 eV, the mean ε₂, smoothed, has peaks of 4.3 at 5.7 eV and 2.4 at 8.7 eV."]}, "run_times": {"this_property": ["HSE06 single point with band energies (7 atoms, 75 k-points, bands at 6 k-points): 9 s on 16 vCPUs (AMD EPYC).", "r²SCAN single point with independent-particle optics, 2 runs (7 atoms, 5×5×5 k-mesh): 6 s (1 k-point for the optics, 18 empty bands) and 21 s (32 empty bands) on 4 vCPUs.", "Together these used 4.2 vCPU-minutes."]}}